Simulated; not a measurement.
{"formula": "C7H12N2O2", "space_group": "P-1", "property": "band gap under pressure", "method": {"name": "r²SCAN+rVV10, from cells of slightly less and more volume with the shape and atoms relaxed, at 0 K", "program": "dft", "known_error": "In our tests of r²SCAN on nine mostly stiff crystals without moments, the gap's dE/d ln V was on average 1.0 eV from the measured one and its dE/dP 7 meV per GPa, though a soft crystal's error per GPa can be many times that."}, "notes": ["Its molecules, chains or layers are only weakly bound to one another, so the modulus, and any slope per GPa, is rough.", "The remaining notes are on the crystal's structure and ground state.", "In a crystal of molecules, the gap in r²SCAN+rVV10 was typically 35 to 45% narrower than by G₀W₀ in our tests."], "caution": "Some of these results are doubtful; see the notes after them.", "structure": {"cell": {"a": 5.561, "b": 7.799, "c": 9.652, "alpha": 110.28, "beta": 90.86, "gamma": 110.21}, "sites": [["C", "2i", 0.003, 0.0604, 0.2585], ["C", "2i", 0.1399, 0.2964, 0.8677], ["C", "2i", 0.2336, 0.1322, 0.7802], ["C", "2i", 0.2335, 0.4907, 0.7002], ["C", "2i", 0.4497, 0.1352, 0.8825], ["C", "2i", 0.4904, 0.2778, 0.6045], ["C", "2i", 0.4974, 0.5169, 0.3108], ["H", "2i", 0.0501, 0.8169, 0.6746], ["H", "2i", 0.0413, 0.5245, 0.8888], ["H", "2i", 0.0621, 0.0815, 0.1567], ["H", "2i", 0.1067, 0.4054, 0.5923], ["H", "2i", 0.1643, 0.0595, 0.3239], ["H", "2i", 0.2498, 0.6428, 0.7298], ["H", "2i", 0.3345, -0.0042, 0.5769], ["H", "2i", 0.3827, 0.1225, 0.9852], ["H", "2i", 0.394, 0.4261, 0.3711], ["H", "2i", 0.3857, 0.4565, 0.1987], ["H", "2i", 0.3804, 0.729, 0.0899], ["H", "2i", 0.5075, 0.0117, 0.8244], ["O", "2i", 0.0731, 0.2942, 0.9899], ["O", "2i", 0.3863, 0.7568, 0.5013], ["N", "2i", 0.1143, 0.429, 0.817], ["N", "2i", 0.3244, 0.13, 0.6375]], "relaxed_in": "r²SCAN+rVV10", "starting_structure": "a measured one from the Crystallography Open Database"}, "values": {"gap_slope_with_pressure_meV_per_GPa": -41.9, "gap_slope_with_log_volume_eV": 0.65, "least_direct_gap_slope_with_log_volume_eV": 0.88, "hydrostatic_bulk_modulus_GPa": 15.6}, "ground_state": {"method": "r²SCAN+rVV10", "program": "dft", "energy_above_hull_meV_per_atom": 120, "band_gap_eV": 4.89, "magnetic_order": "none"}, "notes_on_the_results": {"notes": ["With 2% less and more volume (steps of 0.02 in ln V), and the shape and atoms relaxed, the pressure changes by +0.34 and −0.28 GPa, which is a bulk modulus of 15.6 GPa. Each 1% of volume changes a by 0.35%, b by 0.30% and c by 0.39%, and the angles too.", "The r²SCAN+rVV10 gap changes by −14 meV when squeezed and by +12 meV when stretched, so dE/d ln V is 0.65 eV and dE/dP is −41.9 meV per GPa.", "The least direct gap changes by −19 meV when squeezed and by +16 meV when stretched, so its dE/d ln V is 0.88 eV and its dE/dP is −56.7 meV per GPa.", "A slope of under 1 eV in the volume is within the method's error, so even its sign is unsure."]}, "run_times": {"this_property": ["r²SCAN+rVV10 relaxation in a fixed cell, 11 runs (46 atoms, 120 k-points): from 12 s (1 step) to 62 s (9 steps) on 16 vCPUs, summing to 6.8 min.", "r²SCAN+rVV10 single point with band energies, 3 runs (46 atoms): from 8 s (24 k-points, bands at 39 k-points) to 11 s (36 k-points, bands at 39 k-points) on 16 vCPUs, summing to 27 s.", "Together these used 1.9 vCPU-hours."]}}